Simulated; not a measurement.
{"formula": "BeZnGe2As4", "space_group": "I-4", "property": "point defect", "of": {"defect": "C on As's site"}, "method": {"name": "r²SCAN supercell at one k-point, searched from several starting structures in PBEsol, corrected for its size, and set against HSE06's band edges", "program": "VASP 6.6.1, with our DFT code for the band edges and the permittivity, and pydefect 0.10.1 for the correction", "known_error": "Twenty-four acceptors' levels were 0.26 eV from measured ones on average, and mostly too deep; formation energies were 0.5 eV off for Schottky and Frenkel pairs, nearly all in halides, and a like calculation of neutral oxygen vacancies was 0.8 eV off."}, "notes": ["Charges from +1 to −1 were calculated, in a supercell of 48 atoms whose images lie 10.3 Å apart. There, at one mean-value k-point, away from Γ, VASP relaxed seven defect structures with PBEsol, and then, with r²SCAN, the best at each charge that the defect held. A relaxation stops, often at its first step in the second functional, once it is predicted to gain under 4 meV more in the first or 8 meV in the second, and that gain is counted. One that runs out of steps may have up to 50 meV left. The size correction (after Kumagai and Oba) uses a static permittivity of 13.4 to 13.7 by axis.", "Only the nearest neighbours are listed, so longer bonds may be left out."], "values": {"host_band_gap_eV": 1.3, "stable_charges": [0, -1], "transition_levels": [{"charges": "0/-1", "above_valence_band_eV": 0.03, "below_conduction_band_eV": 1.28, "kind": "shallow acceptor"}], "formation_energy_with_fermi_level_at_valence_band_top_eV": {"0": 2.61, "-1": 2.63}, "formation_energy_with_fermi_level_in_mid_gap_eV": 1.98, "growth_for_these_energies": {"favours_the_defect": "most", "chemical_potentials_from_elements_at_0_K_eV": {"C": 0.0, "As": -0.27}, "in_equilibrium_with": ["the phases into which the crystal would decompose, in its place", "elemental C", "elemental Ge", "solid BeGeAs₂ from the Materials Project", "solid Be₂C from the Materials Project"]}}, "structure": {"cell": {"a": 5.53, "c": 11.049}, "sites": [["Be", "2a", 0, 0, 0], ["Zn", "2c", 0, 0.5, 0.25], ["Ge", "2b", 0, 0, 0.5], ["Ge", "2d", 0, 0.5, 0.75], ["As", "8g", 0.2363, 0.2369, 0.12]], "relaxed_in": "r²SCAN", "starting_structure": "a calculated one from the Open Quantum Materials Database"}, "ground_state": {"method": "r²SCAN", "program": "our DFT code", "energy_above_hull_meV_per_atom": 9, "magnetic_order": "none"}, "notes_on_the_results": {"notes": ["Aligned by the mean electrostatic potential, HSE06's valence-band top lies 0.19 eV below r²SCAN's, and its conduction-band bottom 0.20 eV above r²SCAN's, whose gap is 0.91 eV with the supercell's settings. Unless it is said below, a deep level stays put while those edges move, so its depth changes by that edge's shift.", "The level (0/−1) is shallow: no deeper state of its hole was found by a search that began in PBEsol, and a hydrogen-like model with a calculated band mass of 0.35 free-electron masses binds it by roughly 0.026 eV.", "At a charge of −1, it has 1 Be at 1.84 Å, 2 Ge at 2.00 Å and 1 Zn at 2.07 Å, where As had 1 Be at 2.28 Å, 1 Zn at 2.43 Å and 2 Ge at 2.44 Å.", "These energies put the crystal 9 meV per atom above its competing phases of other formulas, which is within the functional's error, so it is taken as level with them, which narrows the chemical potentials' range or fixes them.", "The remaining notes are on the crystal's structure and ground state.", "At its size, the gap in r²SCAN is typically 20 to 40% too narrow, by our tests, and can be under half the real one."]}, "run_times": {"this_property": ["Our DFT code, r²SCAN single point (8 atoms, 4×4×4 k-mesh): 8 s on 4 vCPUs (AMD EPYC).", "Our DFT code, HSE06 single point with band energies (8 atoms, 5×5×5 k-mesh, bands at 3 k-points): 98 s on 16 vCPUs (AMD EPYC).", "Our DFT code, r²SCAN single point with band energies (8 atoms, 128 k-points, bands at 4 k-points): 11 s on 4 vCPUs (AMD EPYC).", "Our DFT code, r²SCAN DFPT Γ-point phonons, permittivity and Born charges with their ground state (8 atoms, 128 k-points, 432-point k-mesh for the density and further k-points of its own for the field's response): 2.1 min on 16 vCPUs (AMD EPYC).", "pydefect, finite-size charge corrections, 6 runs: 2 to 3 s each on 4 vCPUs (AMD EPYC), summing to 17 s.", "Its runs, timed or not, include those on the perfect crystal, and any on an element, but not those behind its hull of competing phases."]}}